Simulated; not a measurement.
{"subject": "Segregation of Pd to the coincidence interface of Cu(111) with N-terminated TiN(111)", "series": ["Guests at the coincidence interface of Cu(111) with N-terminated TiN(111), in which the guest changes", "Pd at the interfaces of Cu (fcc), in which the other material or the faces that meet changes"], "method": "Plane-wave PAW r²SCAN, at a cutoff of 510 eV, with no spin–orbit coupling, zero-point energy or entropy. The periodic cell has 147 sites and one guest for every 0.66 nm² of the interface, 8.8 Å from its images. Its size is fixed, and its second interface, whose atoms are held, is 14.0 Å away across the Cu. The learned potential PET-MAD proposed forms at the interface from 19 starts. r²SCAN relaxed 4 of those forms, mostly the likeliest to be lowest. The perfect crystal, in a cell of 108 sites, was searched likewise. The starts had the guest both on sites and in holes, and an atom that it replaces goes to the perfect crystal. A guest beside a vacancy wasn't tried, and a large one may lie lower there. Nor was it tried on the sites of the TiN or inside that, where it may lie lower. Relaxations ran to 0.015 eV/Å, looser than the program's default, on 6 k-points with a Gaussian smearing of 0.25 eV. Each energy is a single point on 36 k-points, at a smearing of 0.15 eV, with a search for lower electronic states, extrapolated to no smearing. In those the program solves a few k-points and interpolates to the rest, which isn't its default, and the search's trials take a coarser mesh. The other cells' meshes are about as dense. The other methods are such single points on r²SCAN's lowest structures, scaled to their own volume of Cu: PBEsol (480 eV, lengths × 0.9964) and RPBE (480 eV, lengths × 1.0269). Neighbours are an element's atoms up to 1.25 times as far as its nearest. A segregation energy is a form's energy less that of the guest's lowest form in the perfect crystal, so a negative one means that the interface binds it. Whether the guest would dissolve or precipitate isn't tested.", "known_errors": "In our tests on 6 cases at interfaces, twice the area moved the lowest segregation energy by 0.04 eV on average (8% of the mean size, and at most 0.11 eV), and the change in the work of separation by 0.07 eV on average (8% of the mean size, and at most 0.18 eV). Harder searches on other potentials found a form over 0.05 eV lower, in the bulk or at the interface, in none of 20 random cases, and on the faces in 4 of 20. None of those tests had a compound wire or SiO2. ", "lab_check": "Too few measurements could be compared to pass or fail our segregation energies at interfaces. Against the only one, a loosely measured enthalpy at Al's interface with Al₂O₃, r²SCAN bound the guest too weakly, by 57% of the measured size.", "clean_interface": {"method": "r²SCAN", "surface_cells_of_wire_and_partner": [4, 3], "angle_between_their_shortest_lattice_vectors_deg": 30.0, "wire_strain_percent": 0, "partner_principal_strains_percent": [-2.4, -2.4], "wire_thickness_A": 14.0, "partner_thickness_A": 8.9, "wire_atoms_in_a_full_layer": 12, "wire_atoms_added_at_the_interface": 0, "wires_outer_layers": [{"atoms": 12, "spacing_from_the_partners_first_layer_A": 1.69}], "pairs_across_the_interface": {"Cu-N": {"shortest_A": 1.9, "within_2.44_A": {"pairs_per_nm2": 31.6, "mean_A": 2.13}}, "Cu-Ti": {"shortest_A": 2.81, "within_3.5_A": {"pairs_per_nm2": 27.1, "mean_A": 3.06}}}, "work_of_separation_J_m2": 2.07, "work_of_parting_one_layer_within_the_wire_J_m2": 3.47, "found_by": "learned potentials' searches over translations and the number of the wire's atoms, with the lowest forms relaxed in r²SCAN. The orientation and termination were chosen, and the interface was kept sharp."}, "in_the_perfect_crystal": [{"form": "in place of Cu", "r²SCAN": {"site_without_the_guest": {"neighbours": "12 Cu at a mean 2.53 Å", "Voronoi_volume_A3": 11.4}, "guest_to_neighbours_A": {"Cu": [2.57, 2.57, 2.57, 2.57, 2.57, 2.57, 2.57, 2.57, 2.57, 2.57, 2.57, 2.57]}, "guest_Voronoi_volume_A3": 12.0, "largest_move_of_the_host_A": 0.04, "guest_Bader_charge_e": -0.41, "guest_Hirshfeld_moment_muB": 0.0}, "PBEsol": {"guest_Hirshfeld_moment_muB": 0.0}, "RPBE": {"guest_Hirshfeld_moment_muB": 0.0}}], "at_the_interface": [{"form": "in place of Cu, 2.9 Å from the plane (the roomiest site)", "such_places_per_nm2": 4.52, "r²SCAN": {"site_without_the_guest": {"neighbours": "12 Cu at a mean 2.53 Å", "Voronoi_volume_A3": 11.5}, "guest_to_neighbours_A": {"Cu": [2.56, 2.57, 2.57, 2.57, 2.57, 2.57, 2.57, 2.57, 2.57, 2.6, 2.6, 2.6]}, "guest_Voronoi_volume_A3": 12.1, "largest_move_of_the_host_A": 0.07, "guest_Bader_charge_e": -0.41, "guest_Hirshfeld_moment_muB": 0.0, "segregation_energy_eV": 0.01}, "PBEsol": {"guest_Hirshfeld_moment_muB": 0.0}, "RPBE": {"guest_Hirshfeld_moment_muB": 0.0}}, {"form": "in place of Cu, 2.9 Å from the plane", "such_places_per_nm2": 13.55, "r²SCAN": {"site_without_the_guest": {"neighbours": "12 Cu at a mean 2.52 Å", "Voronoi_volume_A3": 11.4}, "guest_to_neighbours_A": {"Cu": [2.5, 2.54, 2.54, 2.56, 2.57, 2.57, 2.57, 2.57, 2.59, 2.59, 2.6, 2.61]}, "guest_Voronoi_volume_A3": 12.0, "largest_move_of_the_host_A": 0.06, "guest_Bader_charge_e": -0.41, "guest_Hirshfeld_moment_muB": 0.0, "segregation_energy_eV": 0.08}}, {"form": "in place of Cu, 0.8 Å from the plane", "such_places_per_nm2": 13.55, "r²SCAN": {"site_without_the_guest": {"neighbours": "2 N at a mean 2.17 Å, 9 Cu at a mean 2.53 Å and 3 Ti at a mean 3.28 Å", "Voronoi_volume_A3": 10.9}, "guest_to_neighbours_A": {"N": [2.28, 2.29], "Cu": [2.53, 2.54, 2.55, 2.56, 2.57, 2.57, 2.57, 2.58, 2.59], "Ti": [2.86]}, "guest_Voronoi_volume_A3": 11.6, "largest_move_of_the_host_A": 0.09, "guest_Bader_charge_e": -0.1, "guest_Hirshfeld_moment_muB": 0.0, "segregation_energy_eV": 0.45}}, {"form": "in place of Cu, 1.0 Å from the plane (the tightest site)", "such_places_per_nm2": 4.52, "r²SCAN": {"site_without_the_guest": {"neighbours": "1 N at a mean 1.90 Å and 9 Cu at a mean 2.50 Å", "Voronoi_volume_A3": 10.6}, "guest_to_neighbours_A": {"N": [2.02], "Cu": [2.48, 2.48, 2.48, 2.56, 2.56, 2.56, 2.59, 2.59, 2.59]}, "guest_Voronoi_volume_A3": 11.4, "largest_move_of_the_host_A": 0.11, "guest_Bader_charge_e": -0.19, "guest_Hirshfeld_moment_muB": 0.0, "segregation_energy_eV": 0.46}}], "lowest_form": {"segregation_energy_eV": {"r²SCAN": 0.01, "PBEsol": -0.02, "RPBE": -0.03}, "agreement": "In r²SCAN, PBEsol and RPBE the value is within 0.05 eV of zero."}, "cohesion": {"method": "The cell is parted between its two materials by 13 Å of vacuum, with a dipole correction, and relaxed. The change in the work of separation is the guest's energy on the faces less that in its lowest form at the interface (Rice and Wang's measure), so a positive one strengthens it and a negative one embrittles it. This is ideal brittle parting, with no plasticity, and it matters only as far as the guest gathers there. r²SCAN relaxed 4 of the potential's forms on the faces. The two materials stay joined at the cell's second interface.", "lab_check": "This sort missed its lab check, of the sign of a guest's effect on adhesion. With the guest in the lowest form that counted on either face, r²SCAN (in some cases r²SCAN+rVV10) had the right sign in 12 of 13 cases where it lowers a measured adhesion, and in 6 of 11 where it raises one (3 of 11 before we found values on oxides' faces unsound, and stopped counting them). With the guest kept on the wire's face those were 9 of 13 and 9 of 11. Most of the measurements are loose, and a bare face can be far more reactive than a real one.", "with_the_guest_on_the_face_of_the_wire": {"form": "in place of Cu, in the outermost plane of the face of Cu", "r²SCAN": {"site_without_the_guest": {"neighbours": "9 Cu at a mean 2.52 Å"}, "guest_to_neighbours_A": {"Cu": [2.57, 2.57, 2.57, 2.57, 2.57, 2.57, 2.6, 2.6, 2.6]}, "largest_move_of_the_host_A": 0.04, "guest_Bader_charge_e": -0.39, "guest_Hirshfeld_moment_muB": 0.0, "change_in_work_function_eV": 0.0, "segregation_energy_eV": -0.19}, "PBEsol": {"guest_Hirshfeld_moment_muB": 0.0}, "RPBE": {"guest_Hirshfeld_moment_muB": 0.0}, "change_in_work_of_separation_eV_per_guest": {"r²SCAN": -0.19, "PBEsol": -0.12, "RPBE": -0.1}, "at_this_coverage": {"r²SCAN": {"J_m2": -0.05, "percent_of_the_clean_work": -2.2}}, "agreement": "The methods agree on the sign. In r²SCAN, PBEsol and RPBE it lowers the work of separation of the interface. They span 0.09 eV, or 47% of the largest."}, "with_the_guest_on_the_face_of_the_other_material": {"form": "added, 1.4 Å beyond the outermost plane of the face of TiN", "r²SCAN": {"guest_to_neighbours_A": {"N": [2.1, 2.1, 2.31], "Ti": [2.77, 2.85, 2.86]}, "largest_move_of_the_host_A": 0.1, "guest_Bader_charge_e": 0.63, "guest_Hirshfeld_moment_muB": 0.69, "change_in_work_function_eV": -1.77, "segregation_energy_eV": 1.38}, "PBEsol": {"guest_Hirshfeld_moment_muB": 0.49}, "RPBE": {"guest_Hirshfeld_moment_muB": 0.54}, "change_in_work_of_separation_eV_per_guest": {"r²SCAN": 1.37, "RPBE": 1.44}, "at_this_coverage": {"r²SCAN": {"J_m2": 0.33, "percent_of_the_clean_work": 16.0}}}}, "structure": {"about": "The lowest form at the interface, relaxed in r²SCAN, in Å, from the guest outwards. The interface is normal to z.", "cell": [[7.585, 4.379, 0.0], [-7.585, 4.379, 0.0], [0.0, 0.0, 22.909]], "atoms": "Pd 0.00 0.00 0.00; Cu -1.27 2.23 -0.07; Cu 2.56 -0.01 -0.07; Cu -1.29 -2.22 -0.07; Cu 0.02 1.49 2.09; Cu 1.28 -0.77 2.09; Cu -1.30 -0.73 2.09; Cu 1.27 2.23 -0.06; Cu -2.57 -0.02 -0.06; Cu 1.30 -2.22 -0.06; Cu -1.28 0.74 -2.15; Cu 1.28 0.74 -2.15; Cu 0.00 -1.48 -2.15; Cu -2.52 1.46 1.88; Cu 2.52 1.45 1.88; Cu 0.00 -2.92 1.88; Cu -2.52 -1.46 -2.13; Cu 0.00 2.92 -2.13; Cu 2.53 -1.46 -2.13; N 0.00 0.00 3.67; Cu 3.79 -0.72 2.03; Cu 0.00 4.37 -0.07; Cu -3.78 -2.19 -0.07; Cu 3.79 -2.18 -0.07; Cu -3.82 -0.76 2.03; Cu -3.80 0.73 -2.12; Cu 3.80 0.73 -2.13; Cu -1.26 -0.73 -4.19; Cu 0.00 1.46 -4.19; Cu 1.27 -0.73 -4.19; N 0.00 2.92 3.64; N -2.53 -1.46 3.64; N 2.53 -1.46 3.64; N -2.53 1.45 3.78; N 2.53 1.46 3.78; N 0.00 -2.92 3.78; Ti 0.84 1.46 4.74; Ti -1.68 -0.01 4.74; Ti 0.84 -1.46 4.74; Cu -5.06 0.00 -0.03; Cu 5.06 0.00 -0.03; Cu -2.53 1.46 -4.19; Cu 2.53 1.46 -4.19; Cu 0.00 -2.93 -4.19; Cu -5.02 1.45 2.03; Cu 5.07 1.45 2.03; Cu -5.05 -1.45 -2.13; Cu 5.05 -1.45 -2.13; Cu 1.26 3.64 -4.19; Cu -1.26 3.64 -4.19; Cu -3.79 -0.73 -4.19; Cu 3.79 -0.73 -4.19; Cu 2.53 -2.92 -4.19; Cu -2.53 -2.92 -4.19; Ti -1.68 2.92 4.72; Ti 3.37 -0.01 4.72; Ti -1.69 -2.92 4.72; N -5.05 0.00 3.65; N 5.06 0.00 3.65; Cu 0.00 0.00 -6.24; N -0.84 1.46 6.05; N 1.69 0.00 6.05; N -0.84 -1.46 6.05; Ti -4.21 -1.46 4.72; Ti -4.22 1.46 4.72; Cu 6.31 -0.74 2.03; Cu -6.33 -0.70 2.03; Cu -6.32 0.72 -2.13; Cu 6.32 0.72 -2.13; Cu 2.52 -0.01 -6.25; Cu 1.26 2.19 -6.25; Cu -1.26 2.19 -6.25; Cu -1.27 -2.19 -6.25; Cu -2.53 -0.01 -6.25; Cu 1.27 -2.19 -6.25; N 1.69 2.92 6.05; N -3.37 0.00 6.05; N 1.69 -2.92 6.05; Ti 0.00 0.00 7.28; N 4.21 -1.46 6.05; N 4.22 1.46 6.05; Cu 0.00 4.37 -6.25; Cu 3.79 -2.19 -6.25; Cu -3.79 -2.19 -6.25; Ti 0.00 2.92 7.28; Ti 2.53 1.46 7.28; Ti 2.53 -1.46 7.28; Ti -2.53 1.46 7.28; Ti -2.53 -1.46 7.28; Ti 0.00 -2.92 7.28; Cu 5.05 0.00 -6.23; Cu -5.06 0.00 -6.23; Ti -6.74 -0.01 4.72; Cu 1.25 0.73 -8.30; Cu -1.26 0.72 -8.30; Cu 0.00 -1.45 -8.30; N 0.84 1.46 8.50; N -1.69 0.00 8.50; N 0.84 -1.46 8.50; Cu 0.00 2.92 -8.35; Cu 2.52 -1.46 -8.35; Cu -2.53 -1.46 -8.35; Ti 5.06 0.00 7.27; Ti -5.06 0.00 7.28; N 6.74 -0.01 6.05; N -1.69 2.92 8.50; N 3.37 0.00 8.50; N -1.69 -2.92 8.50; Cu 3.80 0.72 -8.30; Cu -3.81 0.73 -8.30; N -4.21 -1.46 8.50; N -4.22 1.46 8.50; Cu -5.05 -1.45 -8.30; Cu 5.06 -1.45 -8.30; Ti 1.68 -0.01 9.83; Ti -0.84 1.46 9.83; Ti -0.85 -1.46 9.83; Ti 1.68 2.92 9.83; Ti 1.69 -2.92 9.83; Ti -3.38 -0.01 9.83; Cu 6.30 0.73 -8.30; Cu -6.32 0.72 -8.30; Cu -0.03 1.46 -10.39; Cu 1.28 -0.71 -10.39; Cu -1.26 -0.75 -10.39; Cu 2.53 1.46 -10.24; Cu -2.53 1.46 -10.24; Cu 0.00 -2.92 -10.24; Ti 4.21 -1.46 9.83; Ti 4.22 1.46 9.83; N -6.74 0.00 8.50; N 0.00 0.00 10.91; Cu 1.27 3.63 -10.39; Cu 2.50 -2.92 -10.39; Cu -3.78 -0.71 -10.39; Cu 3.80 -0.75 -10.39; N 2.53 1.46 10.77; N -2.53 1.46 10.77; N 0.00 -2.92 10.77; N 0.00 2.92 10.90; N 2.53 -1.46 10.90; N -2.53 -1.46 10.90; Cu 5.03 1.46 -10.39; Ti 6.74 -0.01 9.83; N 5.05 0.00 10.91; N -5.06 0.00 10.91; Cu 6.33 -0.71 -10.39"}, "run_times": ["relaxations with the learned potential PET-MAD, which propose the guest's sites, 3 runs (108 to 147 atoms): 105 to 254 s each on 16 vCPUs (AMD EPYC, Intel Xeon).", "r²SCAN relaxation, 10 runs (108 to 147 atoms): 95 to 1,877 s each on 8 vCPUs (AMD EPYC, Intel Xeon).", "r²SCAN single point, with a search for lower electronic states, in the DFT code, 2 runs (108 atoms): 36 to 37 s each on one H200.", "PBEsol stresses of the perfect crystal, for its lattice, in the DFT code (1 atoms): 4 s on 16 vCPUs (AMD EPYC).", "PBEsol single point, with a search for lower electronic states, in the DFT code, 2 runs (108 to 147 atoms): 315 to 616 s each on 16 vCPUs (AMD EPYC, Intel Xeon).", "PBEsol single point, with a search for lower electronic states, in the DFT code, 2 runs (108 to 147 atoms): 22 to 31 s each on one H200.", "RPBE stresses of the perfect crystal, for its lattice, in the DFT code (1 atoms): 5 s on 16 vCPUs (AMD EPYC).", "RPBE single point, with a search for lower electronic states, in the DFT code, 2 runs (108 to 147 atoms): 544 to 580 s each on 16 vCPUs (AMD EPYC, Intel Xeon).", "RPBE single point, with a search for lower electronic states, in the DFT code, 4 runs (108 to 148 atoms): 30 to 46 s each on one H100.", "r²SCAN single point, with a search for lower electronic states, in the DFT code, 6 runs (147 to 148 atoms): 46 to 182 s each on one H100.", "r²SCAN single point, with a search for lower electronic states, in the DFT code, 4 runs (147 atoms): 779 to 918 s each on 16 vCPUs (AMD EPYC, Intel Xeon).", "RPBE single point, with a search for lower electronic states, in the DFT code, 2 runs (147 atoms): 29 to 37 s each on one H200.", "r²SCAN relaxation, 3 runs (147 to 148 atoms): 22 to 54 s each on one H100.", "r²SCAN relaxation, 4 runs (147 to 148 atoms): 584 to 2,130 s each on 16 vCPUs (Intel Xeon).", "PBEsol single point, with a search for lower electronic states, in the DFT code, 4 runs (147 to 148 atoms): 39 to 55 s each on one H100."]}